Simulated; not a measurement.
{"material": "amorphous Ca₀.₇La₀.₃O₁.₁₅ on GaN", "family": "amorphous insulators on GaN and silicon carbide", "design": {"channel": "GaN", "host": "Ca", "guest": "La", "share": 0.3, "nitrogen": 0}, "what": "one periodic stack of amorphous Ca₀.₇La₀.₃O₁.₁₅ and GaN(0001), with two interfaces", "formula": "Ca37Ga120La16H18N120O70", "method": "Quenched from the melt with the learned potential PET-MAD, and partly relaxed in r²SCAN with the channel's inner planes held. The barriers use this stack's line-up, HSE06 edges for the channel, and dielectric-dependent PBE0 edges for the vibrating glass. The channel is two mirrored halves, whose backs are capped with hydrogen and face each other across a gap.", "check_against_measurements": {"summary": "Barriers for holes were compared with 18 photoemission values from three groups, mostly of simple oxides on GaN. A change of insulator within one group's values was 0.63 eV off, against 1.03 eV for predicting no change, but among the metal oxides alone it was hardly better than predicting no change. Barriers for electrons failed the same check (1.6 eV off, no better than no change), and oxynitrides, the interface's own dipole and the other properties are unchecked.", "properties": {"barrier for holes": {"bar": "missed, with an error in a change of 0.63 eV, where 0.5 was allowed and predicting no change gives 1.03", "least_change_taken_as_resolved": "0.65 eV"}}, "failed": {"barrier for electrons": "an error in a change of 1.63 eV, against a bar of 0.50 and 1.60 for predicting no change"}}, "known_limit": "Against 12 measured cases on GaN and SiC, ten of this method's conduction edges were within about 0.8 eV, as often high as low. MgO's was about 3 eV too low, and that of an oxide of Al and Ti 1.5 eV too high. So a change in the barrier for electrons between insulators was no better than predicting none.", "caveats": ["By our own rule, a cell is partly crystallised if its cations' strongest Bragg peak is over half a perfect crystal's. Glassy ones have 0.15 to 0.4 of it, and some lie between.", "The hybrid's gaps of these glasses can miss those of real films by about 2 eV either way. Silica's is 9.9 eV against a measured 8.9 (Afanas'ev and Stesmans, 2000), and MgO's barriers on GaN are 2.3 eV for holes and 0.1 for electrons, against a measured 1.2 and 2.8 (Supardan and colleagues, 2019)."], "quench_ps": 13.8, "partly_crystallised": false, "strongest_bragg_peak_of_the_cations": 0.433, "barriers_ev": {"electrons": 0.804, "holes": 0.787}, "r2scan_gap_at_one_k_point_ev": 0.896, "largest_force_left_ev_angstrom": 0.345, "structure_from_learned_potential": {"lattice_angstrom": [[9.567, 5.524, 0.0], [-9.567, 5.524, 0.0], [0.0, 0.0, 51.641]], "sites_fractional": [["Ga", 0.0123, 0.518, 0.5452], ["Ga", 0.1716, 0.8371, 0.5371], ["Ga", 0.0128, 0.9979, 0.5448], ["Ga", 0.1576, 0.3314, 0.5461], ["Ga", 0.3548, 0.6639, 0.545], ["Ga", 0.3451, 0.1922, 0.5453], ["Ga", 0.5024, 0.5005, 0.5378], ["Ga", 0.6779, 0.851, 0.5443], ["Ga", 0.4893, 0.9934, 0.5458], ["Ga", 0.6822, 0.3302, 0.5442], ["Ga", 0.8173, 0.6565, 0.5439], ["Ga", 0.8396, 0.1687, 0.5439], ["N", 0.1858, 0.6749, 0.5315], ["N", 0.3333, 0.0129, 0.5318], ["N", 0.1711, 0.1723, 0.5319], ["N", 0.3304, 0.4909, 0.5306], ["N", 0.5044, 0.837, 0.5312], ["N", 0.5174, 0.3409, 0.5303], ["N", 0.6638, 0.6741, 0.5304], ["N", 0.8499, 0.0059, 0.5307], ["N", 0.663, 0.1563, 0.5316], ["N", 0.8397, 0.504, 0.5313], ["N", 0.9952, 0.8227, 0.5313], ["N", 0.0018, 0.3451, 0.5315], ["Ga", 0.1687, 0.6652, 0.4929], ["Ga", 0.3361, 0.004, 0.493], ["Ga", 0.167, 0.1678, 0.494], ["Ga", 0.3308, 0.4983, 0.4927], ["Ga", 0.5006, 0.8341, 0.4936], ["Ga", 0.5023, 0.3327, 0.4925], ["Ga", 0.6675, 0.6693, 0.4924], ["Ga", 0.8357, 0.0012, 0.4934], ["Ga", 0.6663, 0.1646, 0.4938], ["Ga", 0.8344, 0.5002, 0.4935], ["Ga", 0.9975, 0.8323, 0.4927], ["Ga", 0.0001, 0.3347, 0.4938], ["N", 0.0, 0.5, 0.4806], ["N", 0.1667, 0.8333, 0.4806], ["N", 0.0, 0.0, 0.4806], ["N", 0.1667, 0.3333, 0.4806], ["N", 0.3333, 0.6667, 0.4806], ["N", 0.3333, 0.1667, 0.4806], ["N", 0.5, 0.5, 0.4806], ["N", 0.6667, 0.8333, 0.4806], ["N", 0.5, 0.0, 0.4806], ["N", 0.6667, 0.3333, 0.4806], ["N", 0.8333, 0.6667, 0.4806], ["N", 0.8333, 0.1667, 0.4806], ["Ga", 0.0, 0.5, 0.4427], ["Ga", 0.1667, 0.8333, 0.4427], ["Ga", 0.0, 0.0, 0.4427], ["Ga", 0.1667, 0.3333, 0.4427], ["Ga", 0.3333, 0.6667, 0.4427], ["Ga", 0.3333, 0.1667, 0.4427], ["Ga", 0.5, 0.5, 0.4427], ["Ga", 0.6667, 0.8333, 0.4427], ["Ga", 0.5, 0.0, 0.4427], ["Ga", 0.6667, 0.3333, 0.4427], ["Ga", 0.8333, 0.6667, 0.4427], ["Ga", 0.8333, 0.1667, 0.4427], ["N", 0.1667, 0.6667, 0.4303], ["N", 0.3333, 1.0, 0.4303], ["N", 0.1667, 0.1667, 0.4303], ["N", 0.3333, 0.5, 0.4303], ["N", 0.5, 0.8333, 0.4303], ["N", 0.5, 0.3333, 0.4303], ["N", 0.6667, 0.6667, 0.4303], ["N", 0.8333, 1.0, 0.4303], ["N", 0.6667, 0.1667, 0.4303], ["N", 0.8333, 0.5, 0.4303], ["N", 0.0, 0.8333, 0.4303], ["N", 1.0, 0.3333, 0.4303], ["Ga", 0.1667, 0.6667, 0.3924], ["Ga", 0.3333, 1.0, 0.3924], ["Ga", 0.1667, 0.1667, 0.3924], ["Ga", 0.3333, 0.5, 0.3924], ["Ga", 0.5, 0.8333, 0.3924], ["Ga", 0.5, 0.3333, 0.3924], ["Ga", 0.6667, 0.6667, 0.3924], ["Ga", 0.8333, 1.0, 0.3924], ["Ga", 0.6667, 0.1667, 0.3924], ["Ga", 0.8333, 0.5, 0.3924], ["Ga", 0.0, 0.8333, 0.3924], ["Ga", 1.0, 0.3333, 0.3924], ["N", 0.0, 0.5, 0.38], ["N", 0.1667, 0.8333, 0.38], ["N", 0.0, 0.0, 0.38], ["N", 0.1667, 0.3333, 0.38], ["N", 0.3333, 0.6667, 0.38], ["N", 0.3333, 0.1667, 0.38], ["N", 0.5, 0.5, 0.38], ["N", 0.6667, 0.8333, 0.38], ["N", 0.5, 0.0, 0.38], ["N", 0.6667, 0.3333, 0.38], ["N", 0.8333, 0.6667, 0.38], ["N", 0.8333, 0.1667, 0.38], ["Ga", 0.0, 0.5, 0.3421], ["Ga", 0.1667, 0.8333, 0.3421], ["Ga", 0.0, 0.0, 0.3421], ["Ga", 0.1667, 0.3333, 0.3421], ["Ga", 0.3333, 0.6667, 0.3421], ["Ga", 0.3333, 0.1667, 0.3421], ["Ga", 0.5, 0.5, 0.3421], ["Ga", 0.6667, 0.8333, 0.3421], ["Ga", 0.5, 0.0, 0.3421], ["Ga", 0.6667, 0.3333, 0.3421], ["Ga", 0.8333, 0.6667, 0.3421], ["Ga", 0.8333, 0.1667, 0.3421], ["N", 0.1667, 0.6667, 0.3298], ["N", 0.3333, 1.0, 0.3298], ["N", 0.1667, 0.1667, 0.3298], ["N", 0.3333, 0.5, 0.3298], ["N", 0.5, 0.8333, 0.3298], ["N", 0.5, 0.3333, 0.3298], ["N", 0.6667, 0.6667, 0.3298], ["N", 0.8333, 1.0, 0.3298], ["N", 0.6667, 0.1667, 0.3298], ["N", 0.8333, 0.5, 0.3298], ["N", 0.0, 0.8333, 0.3298], ["N", 1.0, 0.3333, 0.3298], ["H", 0.3333, 1.0, 0.31], ["H", 0.1667, 0.1667, 0.31], ["H", 0.3333, 0.5, 0.31], ["H", 0.5, 0.8333, 0.31], ["H", 0.6667, 0.6667, 0.31], ["H", 0.6667, 0.1667, 0.31], ["H", 0.8333, 0.5, 0.31], ["H", 0.0, 0.8333, 0.31], ["H", 1.0, 0.3333, 0.31], ["Ga", 0.9945, 0.4914, 0.9997], ["Ga", 0.1676, 0.8352, 0.0071], ["Ga", 0.9931, 0.0022, 0.9984], ["Ga", 0.1799, 0.3314, 0.9993], ["Ga", 0.3293, 0.6718, 0.9983], ["Ga", 0.3259, 0.1539, 0.9976], ["Ga", 0.4978, 0.4981, 0.0063], ["Ga", 0.6611, 0.826, 0.9977], ["Ga", 0.5088, 0.9995, 0.998], ["Ga", 0.6592, 0.3369, 0.9972], ["Ga", 0.8428, 0.6659, 0.9971], ["Ga", 0.8348, 0.1683, 0.0083], ["N", 0.159, 0.6618, 0.0127], ["N", 0.3412, 0.997, 0.0129], ["N", 0.1645, 0.1601, 0.0123], ["N", 0.3345, 0.5074, 0.0128], ["N", 0.4989, 0.8303, 0.012], ["N", 0.4899, 0.3255, 0.0122], ["N", 0.672, 0.6637, 0.0112], ["N", 0.8241, 0.9941, 0.0131], ["N", 0.6676, 0.1741, 0.0121], ["N", 0.8296, 0.4961, 0.0117], ["N", 0.9996, 0.8376, 0.0121], ["N", 0.0093, 0.3314, 0.0129], ["Ga", 0.1661, 0.6646, 0.0509], ["Ga", 0.3364, 0.0017, 0.0508], ["Ga", 0.1666, 0.1655, 0.0498], ["Ga", 0.3321, 0.5013, 0.0509], ["Ga", 0.5, 0.833, 0.0495], ["Ga", 0.4987, 0.3305, 0.0505], ["Ga", 0.6694, 0.6682, 0.0501], ["Ga", 0.8322, 0.997, 0.051], ["Ga", 0.6643, 0.1677, 0.0506], ["Ga", 0.8323, 0.4995, 0.0494], ["Ga", 0.998, 0.8338, 0.0506], ["Ga", 0.0035, 0.3353, 0.0511], ["N", 0.0, 0.5, 0.0627], ["N", 0.1667, 0.8333, 0.0627], ["N", 0.0, 0.0, 0.0627], ["N", 0.1667, 0.3333, 0.0627], ["N", 0.3333, 0.6667, 0.0627], ["N", 0.3333, 0.1667, 0.0627], ["N", 0.5, 0.5, 0.0627], ["N", 0.6667, 0.8333, 0.0627], ["N", 0.5, 0.0, 0.0627], ["N", 0.6667, 0.3333, 0.0627], ["N", 0.8333, 0.6667, 0.0627], ["N", 0.8333, 0.1667, 0.0627], ["Ga", 0.0, 0.5, 0.1006], ["Ga", 0.1667, 0.8333, 0.1006], ["Ga", 0.0, 0.0, 0.1006], ["Ga", 0.1667, 0.3333, 0.1006], ["Ga", 0.3333, 0.6667, 0.1006], ["Ga", 0.3333, 0.1667, 0.1006], ["Ga", 0.5, 0.5, 0.1006], ["Ga", 0.6667, 0.8333, 0.1006], ["Ga", 0.5, 0.0, 0.1006], ["Ga", 0.6667, 0.3333, 0.1006], ["Ga", 0.8333, 0.6667, 0.1006], ["Ga", 0.8333, 0.1667, 0.1006], ["N", 0.1667, 0.6667, 0.113], ["N", 0.3333, 1.0, 0.113], ["N", 0.1667, 0.1667, 0.113], ["N", 0.3333, 0.5, 0.113], ["N", 0.5, 0.8333, 0.113], ["N", 0.5, 0.3333, 0.113], ["N", 0.6667, 0.6667, 0.113], ["N", 0.8333, 1.0, 0.113], ["N", 0.6667, 0.1667, 0.113], ["N", 0.8333, 0.5, 0.113], ["N", 0.0, 0.8333, 0.113], ["N", 1.0, 0.3333, 0.113], ["Ga", 0.1667, 0.6667, 0.1509], ["Ga", 0.3333, 1.0, 0.1509], ["Ga", 0.1667, 0.1667, 0.1509], ["Ga", 0.3333, 0.5, 0.1509], ["Ga", 0.5, 0.8333, 0.1509], ["Ga", 0.5, 0.3333, 0.1509], ["Ga", 0.6667, 0.6667, 0.1509], ["Ga", 0.8333, 1.0, 0.1509], ["Ga", 0.6667, 0.1667, 0.1509], ["Ga", 0.8333, 0.5, 0.1509], ["Ga", 0.0, 0.8333, 0.1509], ["Ga", 1.0, 0.3333, 0.1509], ["N", 0.0, 0.5, 0.1633], ["N", 0.1667, 0.8333, 0.1633], ["N", 0.0, 0.0, 0.1633], ["N", 0.1667, 0.3333, 0.1633], ["N", 0.3333, 0.6667, 0.1633], ["N", 0.3333, 0.1667, 0.1633], ["N", 0.5, 0.5, 0.1633], ["N", 0.6667, 0.8333, 0.1633], ["N", 0.5, 0.0, 0.1633], ["N", 0.6667, 0.3333, 0.1633], ["N", 0.8333, 0.6667, 0.1633], ["N", 0.8333, 0.1667, 0.1633], ["Ga", 0.0, 0.5, 0.2012], ["Ga", 0.1667, 0.8333, 0.2012], ["Ga", 0.0, 0.0, 0.2012], ["Ga", 0.1667, 0.3333, 0.2012], ["Ga", 0.3333, 0.6667, 0.2012], ["Ga", 0.3333, 0.1667, 0.2012], ["Ga", 0.5, 0.5, 0.2012], ["Ga", 0.6667, 0.8333, 0.2012], ["Ga", 0.5, 0.0, 0.2012], ["Ga", 0.6667, 0.3333, 0.2012], ["Ga", 0.8333, 0.6667, 0.2012], ["Ga", 0.8333, 0.1667, 0.2012], ["N", 0.1667, 0.6667, 0.2136], ["N", 0.3333, 1.0, 0.2136], ["N", 0.1667, 0.1667, 0.2136], ["N", 0.3333, 0.5, 0.2136], ["N", 0.5, 0.8333, 0.2136], ["N", 0.5, 0.3333, 0.2136], ["N", 0.6667, 0.6667, 0.2136], ["N", 0.8333, 1.0, 0.2136], ["N", 0.6667, 0.1667, 0.2136], ["N", 0.8333, 0.5, 0.2136], ["N", 0.0, 0.8333, 0.2136], ["N", 1.0, 0.3333, 0.2136], ["H", 0.3333, 1.0, 0.2333], ["H", 0.1667, 0.1667, 0.2333], ["H", 0.3333, 0.5, 0.2333], ["H", 0.5, 0.8333, 0.2333], ["H", 0.6667, 0.6667, 0.2333], ["H", 0.6667, 0.1667, 0.2333], ["H", 0.8333, 0.5, 0.2333], ["H", 0.0, 0.8333, 0.2333], ["H", 1.0, 0.3333, 0.2333], ["Ca", 0.072, 0.8413, 0.8287], ["Ca", 0.3825, 0.7547, 0.8197], ["O", 0.9949, 0.7435, 0.6801], ["O", 0.5546, 0.8614, 0.6346], ["O", 0.7024, 0.9184, 0.9109], ["O", 0.6423, 0.194, 0.8034], ["O", 0.5623, 0.3691, 0.748], ["O", 0.6879, 0.0527, 0.6956], ["La", 0.8276, 0.4628, 0.935], ["O", 0.3922, 0.559, 0.9139], ["Ca", 0.5081, 0.5167, 0.83], ["Ca", 0.7557, 0.779, 0.8131], ["O", 0.0709, 0.584, 0.9157], ["O", 0.6235, 0.3558, 0.9628], ["O", 0.2379, 0.5651, 0.633], ["O", 0.521, 0.5172, 0.6298], ["O", 0.323, 0.3197, 0.8148], ["O", 0.5629, 0.017, 0.9642], ["O", 0.6999, 0.8926, 0.5784], ["Ca", 0.3055, 0.4159, 0.6055], ["O", 0.834, 0.9816, 0.7494], ["Ca", 0.5746, 0.519, 0.7129], ["O", 0.9586, 0.9902, 0.8071], ["O", 0.7355, 0.2295, 0.9214], ["La", 0.7724, 0.9803, 0.658], ["O", 0.7235, 0.3216, 0.5785], ["Ca", 0.849, 0.8394, 0.7131], ["O", 0.9537, 0.0169, 0.9648], ["O", 0.065, 0.4826, 0.7273], ["Ca", 0.4867, 0.1298, 0.9371], ["Ca", 0.304, 0.3828, 0.8835], ["O", 0.7556, 0.6274, 0.5788], ["O", 0.3324, 0.0652, 0.683], ["O", 0.4682, 0.9445, 0.7484], ["La", 0.3795, 0.3604, 0.7689], ["O", 0.9765, 0.4428, 0.9659], ["Ca", 0.7833, 0.5758, 0.871], ["O", 0.2028, 0.0727, 0.8493], ["La", 0.1027, 0.2053, 0.8304], ["Ca", 0.7866, 0.08, 0.9469], ["O", 0.1278, 0.3252, 0.5811], ["O", 0.8089, 0.2364, 0.7556], ["O", 0.4238, 0.548, 0.7388], ["O", 0.974, 0.3024, 0.8068], ["Ca", 0.1214, 0.6637, 0.6562], ["O", 0.8818, 0.4067, 0.8675], ["O", 0.3918, 0.2719, 0.5787], ["Ca", 0.0812, 0.4494, 0.7691], ["O", 0.115, 0.8982, 0.7412], ["O", 0.8822, 0.6273, 0.8059], ["O", 0.6544, 0.8058, 0.9629], ["Ca", 0.7425, 0.5566, 0.7685], ["O", 0.7098, 0.5729, 0.9137], ["La", 0.7838, 0.09, 0.7891], ["La", 0.167, 0.4657, 0.9395], ["O", 0.0623, 0.9726, 0.5785], ["Ca", 0.2876, 0.7256, 0.5996], ["Ca", 0.4527, 0.9564, 0.705], ["Ca", 0.378, 0.2626, 0.6568], ["O", 0.0357, 0.7178, 0.8641], ["O", 0.8779, 0.8507, 0.6332], ["Ca", 0.1981, 0.0872, 0.713], ["O", 0.2901, 0.8959, 0.8169], ["O", 0.6654, 0.7212, 0.6848], ["O", 0.9939, 0.0452, 0.6928], ["Ca", 0.1536, 0.1371, 0.9403], ["La", 0.4121, 0.1494, 0.8222], ["O", 0.6888, 0.6944, 0.8534], ["Ca", 0.1591, 0.7978, 0.9388], ["La", 0.881, 0.1709, 0.7201], ["O", 0.0621, 0.9188, 0.9199], ["O", 0.3515, 0.9197, 0.9162], ["La", 0.5057, 0.751, 0.7613], ["O", 0.895, 0.6809, 0.9631], ["O", 0.3006, 0.0902, 0.9647], ["Ca", 0.6556, 0.0499, 0.5989], ["Ca", 0.4831, 0.8206, 0.9371], ["O", 0.49, 0.1797, 0.6294], ["Ca", 0.0885, 0.9601, 0.6568], ["Ca", 0.2344, 0.4354, 0.7148], ["Ca", 0.4118, 0.9691, 0.6485], ["O", 0.3984, 0.6318, 0.5788], ["O", 0.1963, 0.8475, 0.6273], ["Ca", 0.2924, 0.0704, 0.601], ["O", 0.2875, 0.6614, 0.7805], ["O", 0.8578, 0.5453, 0.6287], ["Ca", 0.2727, 0.8888, 0.7708], ["O", 0.6107, 0.3853, 0.8416], ["O", 0.3465, 0.2449, 0.9106], ["La", 0.8085, 0.4001, 0.8235], ["O", 0.3328, 0.7681, 0.6796], ["La", 0.9681, 0.7381, 0.6006], ["O", 0.4299, 0.9563, 0.5803], ["O", 0.8049, 0.6397, 0.7301], ["Ca", 0.2284, 0.0007, 0.8897], ["O", 0.3503, 0.1271, 0.7787], ["O", 0.2965, 0.6854, 0.9639], ["Ca", 0.947, 0.3684, 0.6005], ["Ca", 0.9888, 0.1014, 0.6021], ["La", 0.864, 0.1989, 0.8895], ["Ca", 0.5733, 0.1811, 0.7598], ["Ca", 0.0186, 0.6755, 0.7193], ["O", 0.379, 0.42, 0.6863], ["Ca", 0.7913, 0.6569, 0.6578], ["O", 0.8554, 0.1715, 0.5784], ["O", 0.1598, 0.2443, 0.7445], ["La", 0.4334, 0.6404, 0.6608], ["Ca", 0.5587, 0.7248, 0.8822], ["La", 0.6245, 0.3912, 0.6074], ["La", 0.8311, 0.8123, 0.9327], ["Ca", 0.6151, 0.7144, 0.6015], ["O", 0.0023, 0.2323, 0.9243], ["O", 0.0894, 0.3119, 0.8694], ["O", 0.2526, 0.3508, 0.9663], ["O", 0.1938, 0.1576, 0.6304], ["Ca", 0.4882, 0.4382, 0.9347], ["O", 0.5798, 0.5926, 0.7888], ["O", 0.6049, 0.8626, 0.8025], ["O", 0.0501, 0.5878, 0.5796], ["Ca", 0.0441, 0.0229, 0.7654], ["O", 0.3694, 0.6079, 0.8543], ["O", 0.8485, 0.1514, 0.6303], ["La", 0.1167, 0.5772, 0.8729]]}, "structure_after_r2scan": {"lattice_angstrom": [[9.567, 5.524, 0.0], [-9.567, 5.524, 0.0], [0.0, 0.0, 51.641]], "sites_fractional": [["Ga", 0.0101, 0.5176, 0.5449], ["Ga", 0.1699, 0.8363, 0.5377], ["Ga", 0.0105, 0.9973, 0.5445], ["Ga", 0.1562, 0.3305, 0.5458], ["Ga", 0.3517, 0.6632, 0.5449], ["Ga", 0.3433, 0.1908, 0.5449], ["Ga", 0.5006, 0.4994, 0.5387], ["Ga", 0.6746, 0.8494, 0.5439], ["Ga", 0.4869, 0.993, 0.5452], ["Ga", 0.6788, 0.3293, 0.5443], ["Ga", 0.8151, 0.6558, 0.5438], ["Ga", 0.8378, 0.1683, 0.5436], ["N", 0.1838, 0.6743, 0.5313], ["N", 0.331, 0.012, 0.5314], ["N", 0.1692, 0.1711, 0.5317], ["N", 0.3293, 0.4906, 0.5306], ["N", 0.5018, 0.8361, 0.5309], ["N", 0.5157, 0.3405, 0.5302], ["N", 0.6617, 0.6732, 0.5303], ["N", 0.8478, 0.0053, 0.5306], ["N", 0.6615, 0.1564, 0.5314], ["N", 0.8371, 0.5028, 0.5312], ["N", 0.9935, 0.8219, 0.5313], ["N", 0.0003, 0.3447, 0.5312], ["Ga", 0.1688, 0.6655, 0.4931], ["Ga", 0.3354, 0.0037, 0.4931], ["Ga", 0.1668, 0.1677, 0.494], ["Ga", 0.331, 0.4982, 0.4929], ["Ga", 0.5002, 0.8339, 0.4936], ["Ga", 0.5024, 0.3331, 0.4927], ["Ga", 0.6668, 0.6689, 0.4926], ["Ga", 0.8356, 0.0012, 0.4935], ["Ga", 0.6659, 0.1647, 0.4939], ["Ga", 0.8339, 0.4999, 0.4936], ["Ga", 0.9974, 0.8321, 0.4929], ["Ga", 0.0001, 0.3349, 0.4939], ["N", 0.0, 0.5, 0.4806], ["N", 0.1667, 0.8333, 0.4806], ["N", 0.0, 0.0, 0.4806], ["N", 0.1667, 0.3333, 0.4806], ["N", 0.3333, 0.6667, 0.4806], ["N", 0.3333, 0.1667, 0.4806], ["N", 0.5, 0.5, 0.4806], ["N", 0.6667, 0.8333, 0.4806], ["N", 0.5, 0.0, 0.4806], ["N", 0.6667, 0.3333, 0.4806], ["N", 0.8333, 0.6667, 0.4806], ["N", 0.8333, 0.1667, 0.4806], ["Ga", 0.0, 0.5, 0.4427], ["Ga", 0.1667, 0.8333, 0.4427], ["Ga", 0.0, 0.0, 0.4427], ["Ga", 0.1667, 0.3333, 0.4427], ["Ga", 0.3333, 0.6667, 0.4427], ["Ga", 0.3333, 0.1667, 0.4427], ["Ga", 0.5, 0.5, 0.4427], ["Ga", 0.6667, 0.8333, 0.4427], ["Ga", 0.5, 0.0, 0.4427], ["Ga", 0.6667, 0.3333, 0.4427], ["Ga", 0.8333, 0.6667, 0.4427], ["Ga", 0.8333, 0.1667, 0.4427], ["N", 0.1667, 0.6667, 0.4303], ["N", 0.3333, 1.0, 0.4303], ["N", 0.1667, 0.1667, 0.4303], ["N", 0.3333, 0.5, 0.4303], ["N", 0.5, 0.8333, 0.4303], ["N", 0.5, 0.3333, 0.4303], ["N", 0.6667, 0.6667, 0.4303], ["N", 0.8333, 1.0, 0.4303], ["N", 0.6667, 0.1667, 0.4303], ["N", 0.8333, 0.5, 0.4303], ["N", 0.0, 0.8333, 0.4303], ["N", 1.0, 0.3333, 0.4303], ["Ga", 0.1667, 0.6667, 0.3924], ["Ga", 0.3333, 1.0, 0.3924], ["Ga", 0.1667, 0.1667, 0.3924], ["Ga", 0.3333, 0.5, 0.3924], ["Ga", 0.5, 0.8333, 0.3924], ["Ga", 0.5, 0.3333, 0.3924], ["Ga", 0.6667, 0.6667, 0.3924], ["Ga", 0.8333, 1.0, 0.3924], ["Ga", 0.6667, 0.1667, 0.3924], ["Ga", 0.8333, 0.5, 0.3924], ["Ga", 0.0, 0.8333, 0.3924], ["Ga", 1.0, 0.3333, 0.3924], ["N", 0.0, 0.5, 0.38], ["N", 0.1667, 0.8333, 0.38], ["N", 0.0, 0.0, 0.38], ["N", 0.1667, 0.3333, 0.38], ["N", 0.3333, 0.6667, 0.38], ["N", 0.3333, 0.1667, 0.38], ["N", 0.5, 0.5, 0.38], ["N", 0.6667, 0.8333, 0.38], ["N", 0.5, 0.0, 0.38], ["N", 0.6667, 0.3333, 0.38], ["N", 0.8333, 0.6667, 0.38], ["N", 0.8333, 0.1667, 0.38], ["Ga", 0.0, 0.5, 0.3421], ["Ga", 0.1667, 0.8333, 0.3421], ["Ga", 0.0, 0.0, 0.3421], ["Ga", 0.1667, 0.3333, 0.3421], ["Ga", 0.3333, 0.6667, 0.3421], ["Ga", 0.3333, 0.1667, 0.3421], ["Ga", 0.5, 0.5, 0.3421], ["Ga", 0.6667, 0.8333, 0.3421], ["Ga", 0.5, 0.0, 0.3421], ["Ga", 0.6667, 0.3333, 0.3421], ["Ga", 0.8333, 0.6667, 0.3421], ["Ga", 0.8333, 0.1667, 0.3421], ["N", 0.1667, 0.6667, 0.3298], ["N", 0.3333, 1.0, 0.3298], ["N", 0.1667, 0.1667, 0.3298], ["N", 0.3333, 0.5, 0.3298], ["N", 0.5, 0.8333, 0.3298], ["N", 0.5, 0.3333, 0.3298], ["N", 0.6667, 0.6667, 0.3298], ["N", 0.8333, 1.0, 0.3298], ["N", 0.6667, 0.1667, 0.3298], ["N", 0.8333, 0.5, 0.3298], ["N", 0.0, 0.8333, 0.3298], ["N", 1.0, 0.3333, 0.3298], ["H", 0.3333, 1.0, 0.31], ["H", 0.1667, 0.1667, 0.31], ["H", 0.3333, 0.5, 0.31], ["H", 0.5, 0.8333, 0.31], ["H", 0.6667, 0.6667, 0.31], ["H", 0.6667, 0.1667, 0.31], ["H", 0.8333, 0.5, 0.31], ["H", 0.0, 0.8333, 0.31], ["H", 1.0, 0.3333, 0.31], ["Ga", 0.9919, 0.4899, 0.9988], ["Ga", 0.1683, 0.8381, 0.0055], ["Ga", 0.9901, 0.0011, 0.9984], ["Ga", 0.1794, 0.3325, 0.9987], ["Ga", 0.3275, 0.6713, 0.9977], ["Ga", 0.3224, 0.15, 0.998], ["Ga", 0.4975, 0.4976, 0.0055], ["Ga", 0.6586, 0.824, 0.9976], ["Ga", 0.5088, 0.0008, 0.9988], ["Ga", 0.6573, 0.3371, 0.9971], ["Ga", 0.842, 0.6665, 0.9969], ["Ga", 0.8344, 0.1693, 0.0083], ["N", 0.1571, 0.6625, 0.0121], ["N", 0.3415, 0.997, 0.0136], ["N", 0.1624, 0.1606, 0.0121], ["N", 0.3343, 0.5075, 0.0125], ["N", 0.4972, 0.8296, 0.012], ["N", 0.4873, 0.3243, 0.0123], ["N", 0.6714, 0.6631, 0.0114], ["N", 0.8216, 0.9938, 0.0132], ["N", 0.668, 0.1756, 0.0124], ["N", 0.8287, 0.4965, 0.0115], ["N", 0.9992, 0.838, 0.012], ["N", 0.0093, 0.3322, 0.0128], ["Ga", 0.1657, 0.665, 0.0502], ["Ga", 0.3359, 0.0011, 0.0509], ["Ga", 0.1663, 0.1658, 0.0495], ["Ga", 0.3322, 0.5015, 0.0504], ["Ga", 0.4996, 0.8327, 0.0494], ["Ga", 0.4983, 0.3304, 0.0503], ["Ga", 0.6692, 0.6678, 0.0499], ["Ga", 0.8318, 0.9968, 0.0508], ["Ga", 0.6642, 0.168, 0.0506], ["Ga", 0.8322, 0.4996, 0.0492], ["Ga", 0.9983, 0.8338, 0.0502], ["Ga", 0.0039, 0.3357, 0.0508], ["N", 0.0, 0.5, 0.0627], ["N", 0.1667, 0.8333, 0.0627], ["N", 0.0, 0.0, 0.0627], ["N", 0.1667, 0.3333, 0.0627], ["N", 0.3333, 0.6667, 0.0627], ["N", 0.3333, 0.1667, 0.0627], ["N", 0.5, 0.5, 0.0627], ["N", 0.6667, 0.8333, 0.0627], ["N", 0.5, 0.0, 0.0627], ["N", 0.6667, 0.3333, 0.0627], ["N", 0.8333, 0.6667, 0.0627], ["N", 0.8333, 0.1667, 0.0627], ["Ga", 0.0, 0.5, 0.1006], ["Ga", 0.1667, 0.8333, 0.1006], ["Ga", 0.0, 0.0, 0.1006], ["Ga", 0.1667, 0.3333, 0.1006], ["Ga", 0.3333, 0.6667, 0.1006], ["Ga", 0.3333, 0.1667, 0.1006], ["Ga", 0.5, 0.5, 0.1006], ["Ga", 0.6667, 0.8333, 0.1006], ["Ga", 0.5, 0.0, 0.1006], ["Ga", 0.6667, 0.3333, 0.1006], ["Ga", 0.8333, 0.6667, 0.1006], ["Ga", 0.8333, 0.1667, 0.1006], ["N", 0.1667, 0.6667, 0.113], ["N", 0.3333, 1.0, 0.113], ["N", 0.1667, 0.1667, 0.113], ["N", 0.3333, 0.5, 0.113], ["N", 0.5, 0.8333, 0.113], ["N", 0.5, 0.3333, 0.113], ["N", 0.6667, 0.6667, 0.113], ["N", 0.8333, 1.0, 0.113], ["N", 0.6667, 0.1667, 0.113], ["N", 0.8333, 0.5, 0.113], ["N", 0.0, 0.8333, 0.113], ["N", 1.0, 0.3333, 0.113], ["Ga", 0.1667, 0.6667, 0.1509], ["Ga", 0.3333, 1.0, 0.1509], ["Ga", 0.1667, 0.1667, 0.1509], ["Ga", 0.3333, 0.5, 0.1509], ["Ga", 0.5, 0.8333, 0.1509], ["Ga", 0.5, 0.3333, 0.1509], ["Ga", 0.6667, 0.6667, 0.1509], ["Ga", 0.8333, 1.0, 0.1509], ["Ga", 0.6667, 0.1667, 0.1509], ["Ga", 0.8333, 0.5, 0.1509], ["Ga", 0.0, 0.8333, 0.1509], ["Ga", 1.0, 0.3333, 0.1509], ["N", 0.0, 0.5, 0.1633], ["N", 0.1667, 0.8333, 0.1633], ["N", 0.0, 0.0, 0.1633], ["N", 0.1667, 0.3333, 0.1633], ["N", 0.3333, 0.6667, 0.1633], ["N", 0.3333, 0.1667, 0.1633], ["N", 0.5, 0.5, 0.1633], ["N", 0.6667, 0.8333, 0.1633], ["N", 0.5, 0.0, 0.1633], ["N", 0.6667, 0.3333, 0.1633], ["N", 0.8333, 0.6667, 0.1633], ["N", 0.8333, 0.1667, 0.1633], ["Ga", 0.0, 0.5, 0.2012], ["Ga", 0.1667, 0.8333, 0.2012], ["Ga", 0.0, 0.0, 0.2012], ["Ga", 0.1667, 0.3333, 0.2012], ["Ga", 0.3333, 0.6667, 0.2012], ["Ga", 0.3333, 0.1667, 0.2012], ["Ga", 0.5, 0.5, 0.2012], ["Ga", 0.6667, 0.8333, 0.2012], ["Ga", 0.5, 0.0, 0.2012], ["Ga", 0.6667, 0.3333, 0.2012], ["Ga", 0.8333, 0.6667, 0.2012], ["Ga", 0.8333, 0.1667, 0.2012], ["N", 0.1667, 0.6667, 0.2136], ["N", 0.3333, 1.0, 0.2136], ["N", 0.1667, 0.1667, 0.2136], ["N", 0.3333, 0.5, 0.2136], ["N", 0.5, 0.8333, 0.2136], ["N", 0.5, 0.3333, 0.2136], ["N", 0.6667, 0.6667, 0.2136], ["N", 0.8333, 1.0, 0.2136], ["N", 0.6667, 0.1667, 0.2136], ["N", 0.8333, 0.5, 0.2136], ["N", 0.0, 0.8333, 0.2136], ["N", 1.0, 0.3333, 0.2136], ["H", 0.3333, 1.0, 0.2333], ["H", 0.1667, 0.1667, 0.2333], ["H", 0.3333, 0.5, 0.2333], ["H", 0.5, 0.8333, 0.2333], ["H", 0.6667, 0.6667, 0.2333], ["H", 0.6667, 0.1667, 0.2333], ["H", 0.8333, 0.5, 0.2333], ["H", 0.0, 0.8333, 0.2333], ["H", 1.0, 0.3333, 0.2333], ["Ca", 0.0078, 0.8043, 0.8229], ["Ca", 0.3391, 0.7814, 0.8191], ["O", 0.9801, 0.7404, 0.6784], ["O", 0.5403, 0.8628, 0.633], ["O", 0.6941, 0.9283, 0.9122], ["O", 0.5983, 0.2055, 0.8026], ["O", 0.523, 0.3818, 0.7471], ["O", 0.6662, 0.0638, 0.6945], ["La", 0.8185, 0.4657, 0.9344], ["O", 0.3645, 0.532, 0.91], ["Ca", 0.4561, 0.5232, 0.8294], ["Ca", 0.7036, 0.798, 0.8141], ["O", 0.0552, 0.5822, 0.9148], ["O", 0.6146, 0.3556, 0.9633], ["O", 0.2244, 0.565, 0.6319], ["O", 0.5115, 0.5193, 0.63], ["O", 0.278, 0.3282, 0.8124], ["O", 0.5638, 0.0233, 0.9652], ["O", 0.6921, 0.8928, 0.5778], ["Ca", 0.2964, 0.4223, 0.6057], ["O", 0.8042, 0.9993, 0.7504], ["Ca", 0.5438, 0.5287, 0.7123], ["O", 0.9298, 0.9803, 0.8089], ["O", 0.7278, 0.2305, 0.9228], ["La", 0.7606, 0.9883, 0.6585], ["O", 0.712, 0.3187, 0.5789], ["Ca", 0.8163, 0.8514, 0.7151], ["O", 0.9442, 0.0143, 0.9651], ["O", 0.0239, 0.4802, 0.7264], ["Ca", 0.4793, 0.134, 0.9385], ["Ca", 0.2519, 0.3191, 0.8857], ["O", 0.7489, 0.6266, 0.5782], ["O", 0.3034, 0.0671, 0.6829], ["O", 0.4332, 0.9571, 0.7479], ["La", 0.3375, 0.3701, 0.767], ["O", 0.9623, 0.4294, 0.9655], ["Ca", 0.724, 0.5691, 0.8706], ["O", 0.2093, 0.1377, 0.857], ["La", 0.0628, 0.2067, 0.8299], ["Ca", 0.7945, 0.0994, 0.9476], ["O", 0.123, 0.3222, 0.5805], ["O", 0.7664, 0.2515, 0.7547], ["O", 0.3917, 0.5651, 0.7373], ["O", 0.9347, 0.3045, 0.8062], ["Ca", 0.107, 0.6626, 0.6557], ["O", 0.8287, 0.3647, 0.8677], ["O", 0.3874, 0.2735, 0.5779], ["Ca", 0.0227, 0.4713, 0.7696], ["O", 0.0707, 0.9058, 0.7402], ["O", 0.8622, 0.6101, 0.7989], ["O", 0.6408, 0.7902, 0.9631], ["Ca", 0.7035, 0.5666, 0.7675], ["O", 0.6959, 0.5752, 0.9146], ["La", 0.7397, 0.1053, 0.7877], ["La", 0.1586, 0.4668, 0.9376], ["O", 0.0565, 0.9723, 0.5782], ["Ca", 0.2865, 0.7313, 0.5997], ["Ca", 0.4287, 0.9659, 0.7044], ["Ca", 0.3601, 0.2652, 0.6572], ["O", 0.9522, 0.6513, 0.8544], ["O", 0.861, 0.8492, 0.632], ["Ca", 0.1648, 0.0963, 0.7122], ["O", 0.2392, 0.9136, 0.816], ["O", 0.6469, 0.7292, 0.6836], ["O", 0.9608, 0.0414, 0.6909], ["Ca", 0.1453, 0.1313, 0.942], ["La", 0.3718, 0.1652, 0.8211], ["O", 0.6358, 0.6972, 0.8535], ["Ca", 0.1512, 0.7994, 0.9381], ["La", 0.8535, 0.1879, 0.7208], ["O", 0.056, 0.9185, 0.9189], ["O", 0.3505, 0.9245, 0.9167], ["La", 0.4604, 0.76, 0.7617], ["O", 0.8923, 0.6826, 0.9627], ["O", 0.2795, 0.0655, 0.9664], ["Ca", 0.6485, 0.0509, 0.5984], ["Ca", 0.4857, 0.8363, 0.939], ["O", 0.4741, 0.1822, 0.63], ["Ca", 0.0743, 0.958, 0.6569], ["Ca", 0.2027, 0.4477, 0.7135], ["Ca", 0.4006, 0.9703, 0.6479], ["O", 0.393, 0.6324, 0.5787], ["O", 0.1868, 0.8491, 0.6267], ["Ca", 0.2819, 0.0741, 0.6013], ["O", 0.2417, 0.68, 0.7796], ["O", 0.845, 0.5463, 0.6287], ["Ca", 0.2332, 0.9032, 0.7692], ["O", 0.5675, 0.3995, 0.8405], ["O", 0.3431, 0.2298, 0.9145], ["La", 0.7731, 0.406, 0.8248], ["O", 0.3195, 0.775, 0.6785], ["La", 0.9596, 0.7379, 0.6011], ["O", 0.4241, 0.9572, 0.5794], ["O", 0.7713, 0.6448, 0.7287], ["Ca", 0.2374, 0.0174, 0.8914], ["O", 0.3067, 0.1384, 0.7766], ["O", 0.2936, 0.6843, 0.9634], ["Ca", 0.9382, 0.3681, 0.6006], ["Ca", 0.9797, 0.0998, 0.6022], ["La", 0.8356, 0.1856, 0.8897], ["Ca", 0.5321, 0.1946, 0.759], ["Ca", 0.9829, 0.6793, 0.7186], ["O", 0.3501, 0.4249, 0.6857], ["Ca", 0.7744, 0.6583, 0.658], ["O", 0.8501, 0.1729, 0.5779], ["O", 0.1247, 0.249, 0.7412], ["La", 0.4201, 0.6451, 0.6603], ["Ca", 0.498, 0.72, 0.8816], ["La", 0.6145, 0.3917, 0.6078], ["La", 0.8199, 0.8135, 0.9321], ["Ca", 0.6157, 0.722, 0.6028], ["O", 0.0049, 0.2307, 0.9225], ["O", 0.0621, 0.318, 0.868], ["O", 0.2469, 0.3509, 0.9654], ["O", 0.1798, 0.1568, 0.63], ["Ca", 0.4769, 0.4426, 0.934], ["O", 0.5433, 0.609, 0.7892], ["O", 0.5627, 0.8808, 0.8029], ["O", 0.0436, 0.5889, 0.579], ["Ca", 0.0149, 0.0362, 0.766], ["O", 0.3182, 0.6438, 0.8529], ["O", 0.8382, 0.1545, 0.6295], ["La", 0.0751, 0.5502, 0.87]]}, "definitions": "The barrier for holes is the channel's valence edge less the insulator's, and that for electrons is the insulator's conduction edge less the channel's. By our own rule, the glass's valence edge passes over one filled level for every 20 anions, which in oxides usually puts it 0.2 to 0.7 eV under the highest, and with nitrogen can put it further. Its conduction edge passes over up to as many empty levels that are spread over fewer than ten atoms.", "run_times": ["r²SCAN and HSE06 on the channel's crystal (4 atoms): 11 s on 16 vCPUs (Intel Xeon).", "melt, quench and vibrations of the glass with PET-MAD, 6 runs (101 atoms): 1,682 to 1,901 s each on 4 vCPUs (AMD EPYC).", "r²SCAN relaxation of the glass in the DFT code, 6 runs (101 atoms): 127 to 411 s each on 16 vCPUs (AMD EPYC, Intel Xeon).", "levels of the glass in the DFT code, once with HSE06 and twice with dielectric-dependent PBE0, 6 runs (101 atoms): 355 to 409 s each on 16 vCPUs (AMD EPYC).", "melt and quench of the insulator on the channel with PET-MAD, 10 runs (291 atoms): 1,106 to 3,880 s each on 16 vCPUs (AMD EPYC).", "r²SCAN relaxation of the stack in the DFT code, 10 runs (381 atoms): 609 to 1,574 s each on 16 vCPUs (AMD EPYC, Intel Xeon)."]}